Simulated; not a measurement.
{"formula": "KBiO2", "space_group": "C2/c", "property": "spin–orbit splittings at the band edges", "method": {"name": "r²SCAN with spin–orbit coupling", "program": "dft", "known_error": "In our tests on 11 semiconductors with no atom heavier than tellurium, r²SCAN's split-off energies were typically 5% under the measured ones (in Carrier and Wei, arXiv:cond-mat/0403409), while its gaps are usually too narrow, and its spin splittings have had only one test against measurement (Sakano et al., arXiv:1205.3005)."}, "notes": ["The bands, and so the gap, were made self-consistent with spin–orbit coupling, with no atom moved.", "The crystal has an inversion, which with time reversal keeps every level twofold, so no band's spins are split.", "Coordinates of k are in the reciprocal axes of the conventional cell."], "caution": "The crystal's structure or ground state is in some doubt; see the notes after the results.", "values": {"r²SCAN_gap_without_the_coupling_eV": 2.15, "r²SCAN_gap_with_the_coupling_eV": 2.1, "valence_top_at": "zone-boundary point k = (0, 1, 0)", "conduction_bottom_at": "zone-boundary point k = (0, 1, 0)", "valence_spin_splitting_meV": 0, "valence_spin_splitting_coefficient_α_eV_Å": 0, "conduction_spin_splitting_meV": 0, "conduction_spin_splitting_coefficient_α_eV_Å": 0}, "structure": {"cell": {"a": 7.855, "b": 7.963, "c": 6.602, "beta": 132.21}, "sites": [["K", "4e", 0, 0.1195, 0.25], ["Bi", "4e", 0, 0.6449, 0.25], ["O", "8f", 0.2167, 0.1854, 0.7768]], "relaxed_in": "r²SCAN", "starting_structure": "a measured one from the Crystallography Open Database"}, "ground_state": {"method": "r²SCAN", "program": "dft", "energy_above_hull_meV_per_atom": 0, "magnetic_order": "none"}, "notes_on_the_results": {"notes": ["Without the coupling, neither edge is a threefold level that lies clear of the other bands, so no split-off energy is given.", "The remaining notes are on the crystal's structure and ground state.", "Its cell's c ends 11% longer than in the measured structure from which it began, which is beyond the usual error.", "Without spin–orbit coupling, a wide gap in r²SCAN of an oxide of Bi is typically within about 10% of the measured edge of absorption."]}, "run_times": {"this_property": ["r²SCAN+SOC single point with band energies (8 atoms, 60 k-points, with a search for the band edges over many further k-points): 11 s on 16 vCPUs (AMD EPYC)."]}}